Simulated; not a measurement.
{"formula": "ScRuRhGe", "space_group": "F-43m", "property": "Bader charges", "method": {"name": "r²SCAN, with Bader's analysis of the density", "program": "our DFT code", "known_error": "In our tests on over 100 crystals, our DFT code's and VASP's mean charges of an element differed by 0.01 e in the median, and by about 0.3 e at most, in perchlorates, where our DFT code's match a calculation with all the electrons."}, "notes": ["A Bader charge is not an oxidation state: in a salt it's usually smaller, and in an alloy it also counts how the atoms share the space.", "Our own script averages the atoms' charges, and gives any maximum of the density on a bond between two like atoms of a non-metal or metalloid to those atoms.", "Electrons between the atoms, as in an electride, count as an atom's unless the density has a maximum there."], "values": {"mean_charges_e": {"Sc": 1.51, "Ru": -0.73, "Rh": -0.84, "Ge": 0.06}, "mean_basin_volumes_Å3": {"Sc": 9.1, "Ru": 17.6, "Rh": 17.5, "Ge": 14.2}}, "structure": {"cell": {"a": 6.161}, "sites": [["Sc", "4a", 0, 0, 0], ["Ru", "4c", 0.25, 0.25, 0.25], ["Rh", "4d", 0.75, 0.75, 0.75], ["Ge", "4b", 0.5, 0.5, 0.5]], "relaxed_in": "r²SCAN", "starting_structure": "a calculated one from the Alexandria database"}, "ground_state": {"method": "r²SCAN", "program": "our DFT code", "energy_above_hull_meV_per_atom": 0, "magnetic_order": "none"}, "run_times": {"this_property": ["Our DFT code, r²SCAN single point with Bader charges (4 atoms, 15×15×15 k-mesh): 13 s on 4 vCPUs (AMD EPYC)."]}}